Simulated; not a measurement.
{"formula": "RhSbBr6", "space_group": "C2", "property": "Bader charges", "method": {"name": "r²SCAN+rVV10, with Bader's analysis of the density", "program": "our DFT code", "known_error": "In our tests on over 100 crystals, our DFT code's and VASP's mean charges of an element differed by 0.01 e in the median, and by about 0.3 e at most, in perchlorates, where our DFT code's match a calculation with all the electrons."}, "notes": ["A Bader charge is not an oxidation state: in a salt it's usually smaller, and in an alloy it also counts how the atoms share the space.", "Our own script averages the atoms' charges, and gives any maximum of the density on a bond between two like atoms of a non-metal or metalloid to those atoms.", "The values leave out spin–orbit coupling."], "caution": "The crystal's structure or ground state is in some doubt; see the notes after the results.", "structure": {"cell": {"a": 6.695, "b": 11.628, "c": 6.531, "beta": 109.6}, "sites": [["Rh", "2a", 0, 0, 0], ["Sb", "2a", 0, 0.3328, 0], ["Br", "4c", 0.2252, 1.0026, 0.7632], ["Br", "4c", 0.2312, 0.1476, 0.248], ["Br", "4c", 0.2254, 0.8494, 0.2443]], "relaxed_in": "r²SCAN+rVV10", "starting_structure": "a calculated one from the Open Quantum Materials Database"}, "values": {"mean_charges_e": {"Rh": 0.73, "Sb": 1.41, "Br": -0.36}, "mean_basin_volumes_Å3": {"Rh": 14.6, "Sb": 20.4, "Br": 34.0}}, "ground_state": {"method": "r²SCAN+rVV10", "program": "our DFT code", "energy_above_hull_meV_per_atom": 39, "magnetic_order": "none"}, "notes_on_the_results": {"notes": ["The remaining notes are on the crystal's structure and ground state.", "In our tests on compounds of Rh, Ir, Pd, Pt or Au with oxygen or a halogen, so narrow a gap in r²SCAN+rVV10 was typically 45 to 65% narrower than HSE06's, which may itself be too wide."]}, "run_times": {"this_property": ["Our DFT code, r²SCAN+rVV10 single point with Bader charges (8 atoms, 180 k-points): 55 s on 4 vCPUs (Intel Xeon)."]}}